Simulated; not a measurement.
{"formula": "Sc3Ti4", "space_group": "P6_3/m", "property": "orbital make-up of the electronic states", "method": {"name": "r²SCAN, with Löwdin's projections of the states", "program": "our DFT code", "known_error": "In our tests on 61 crystals, our DFT code and VASP agreed within 0.05 eV on a centre and 1 point on a share nine times in ten, but another choice of orbitals often changes a share by 10 to 60% of itself, and typically moves a centre by 0.1 eV, or by 0.3 for an early metal's d and 0.7 for a metal's p."}, "notes": ["Our DFT code projects the states on free atoms' orbitals, made orthogonal by Löwdin's method, and our own script averages over energy, so counts and shares are approximate.", "A shell's centre is the mean energy of the middle 80% of its filled states, over all its element's atoms, and its marks are the means around their 10% and 90% points. Its count includes its share of the bonds, so a formally empty shell has one too.", "Energies are from the Fermi level, and states are counted down to −17 eV. A shell may have gaps between its marks, so its centre is a mean and needn't be a level. Weight in a distant band can pull a mark far out, and the centre too.", "Densities of states are of both spins, and are converged to about 5%, except beside narrow peaks and in dips. Those at the Fermi level are averaged over about 0.1 eV, so beside a steep edge they take in its tail.", "The rest of the states lies in shells that aren't named, such as most elements' outer s, or in no orbital, as between the atoms. Most metals' empty p shells aren't projected on, so their neighbours' counts and shares take in part of that weight.", "The d shell of Sc is wide enough to take in part of the neighbours' states, so its weight in the filled states and at the Fermi level can be too high."], "caution": "The crystal's structure or ground state is in some doubt; see the notes after the results.", "values": {"filled_shells": {"Sc 3d": {"electrons_per_atom": 1.9, "centre_eV": -1.0, "lower_mark_eV": -2.2, "upper_mark_eV": -0.2}, "Ti 3d": {"electrons_per_atom": 2.9, "centre_eV": -1.05, "lower_mark_eV": -2.1, "upper_mark_eV": -0.3}}, "states_at_the_fermi_level_per_eV_per_atom": 0.93, "mean_states_per_eV_per_atom_in_ranges_from_the_fermi_level": {"−1.5 to 0 eV": 1.4, "−0.3 to 0 eV": 1.13, "0 to 0.3 eV": 1.05, "0 to 1.5 eV": 1.53}, "shares_at_the_fermi_level_percent": {"Ti 3d": 47, "Sc 3d": 40, "the rest": 12}, "states_at_the_fermi_level_per_eV_per_atom_of_its_element": {"Sc 3d": 0.88, "Ti 3d": 0.78}}, "structure": {"cell": {"a": 8.257, "c": 4.803}, "sites": [["Sc", "6h", 0.0593, 0.2565, 0.25], ["Ti", "2c", "1/3", "2/3", 0.25], ["Ti", "6h", 0.498, 0.3923, 0.25]], "relaxed_in": "r²SCAN", "starting_structure": "a calculated one from the Open Quantum Materials Database"}, "ground_state": {"method": "r²SCAN", "program": "our DFT code", "energy_above_hull_meV_per_atom": 83, "magnetic_order": "antiferromagnetic"}, "notes_on_the_results": {"notes": ["Within 1.5 eV of the Fermi level the density of states, per eV and atom and averaged over about 0.1 eV, is highest (2.40) at +1.40 eV. Within 1.5 eV of the Fermi level it is lowest (0.93) at the Fermi level.", "The remaining notes are on the crystal's structure and ground state.", "DFT often gives a metal weak moments that the real one lacks, so this one's may not be real.", "In its magnetic order, a distortion strains the crystal by up to 0.4% and shifts atoms by up to 0.02 Å, which is averaged out in the structure that is given."]}, "run_times": {"this_property": ["Our DFT code, r²SCAN single point with density of states (28 atoms, 120 k-points, 560-point k-mesh for the density of states, spin-polarised): 5.0 min on 16 vCPUs (AMD EPYC)."]}}